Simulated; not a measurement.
{"formula": "NbPd5", "space_group": "R32", "property": "orbital make-up of the electronic states", "method": {"name": "r²SCAN, with Löwdin's projections of the states", "program": "our DFT code", "known_error": "In our tests on 61 crystals, our DFT code and VASP agreed within 0.05 eV on a centre and 1 point on a share nine times in ten, but another choice of orbitals often changes a share by 10 to 60% of itself, and typically moves a centre by 0.1 eV, or by 0.3 for an early metal's d and 0.7 for a metal's p."}, "notes": ["Our DFT code projects the states on free atoms' orbitals, made orthogonal by Löwdin's method, and our own script averages over energy, so counts and shares are approximate.", "A shell's centre is the mean energy of the middle 80% of its filled states, over all its element's atoms, and its marks are the means around their 10% and 90% points. Its count includes its share of the bonds, so a formally empty shell has one too.", "Energies are from the Fermi level, and states are counted down to −12 eV, or −17 for Nb 4d. A shell may have gaps between its marks, so its centre is a mean and needn't be a level. Weight in a distant band can pull a mark far out, and the centre too.", "Densities of states are of both spins, and are converged to about 5%, except beside narrow peaks and in dips. Those at the Fermi level are averaged over about 0.1 eV, so beside a steep edge they take in its tail.", "The rest of the states lies in shells that aren't named, such as most elements' outer s, or in no orbital, as between the atoms. Most metals' empty p shells aren't projected on, so their neighbours' counts and shares take in part of that weight."], "values": {"filled_shells": {"Nb 4d": {"electrons_per_atom": 3.9, "centre_eV": -3.01, "lower_mark_eV": -5.3, "upper_mark_eV": -0.4}, "Pd 4d": {"electrons_per_atom": 9.2, "centre_eV": -3.11, "lower_mark_eV": -5.1, "upper_mark_eV": -1.0}}, "states_at_the_fermi_level_per_eV_per_atom": 0.91, "mean_states_per_eV_per_atom_in_ranges_from_the_fermi_level": {"−1.5 to 0 eV": 1.15, "−0.3 to 0 eV": 0.82, "0 to 0.3 eV": 0.61, "0 to 1.5 eV": 0.67}, "shares_at_the_fermi_level_percent": {"Pd 4d": 49, "Nb 4d": 37, "the rest": 14}, "states_at_the_fermi_level_per_eV_per_atom_of_its_element": {"Nb 4d": 2.02, "Pd 4d": 0.54}}, "structure": {"cell": {"a": 4.831, "c": 13.498}, "sites": [["Nb", "3a", 0, 0, 0], ["Pd", "6c", 0, 0, 0.3324], ["Pd", "9e", 0.6693, 0, 0.5]], "relaxed_in": "r²SCAN", "starting_structure": "a calculated one from the Open Quantum Materials Database"}, "ground_state": {"method": "r²SCAN", "program": "our DFT code", "energy_above_hull_meV_per_atom": 59, "magnetic_order": "none"}, "notes_on_the_results": {"notes": ["Within 1.5 eV of the Fermi level the density of states, per eV and atom and averaged over about 0.1 eV, is highest (1.83) at −1.15 eV. Within 1.5 eV of the Fermi level it is lowest (0.43) at +0.25 eV.", "The remaining notes are on the crystal's structure and ground state.", "The crystal lies 59 meV per atom above another structure of this formula, one from Alexandria in space group Cmmm."]}, "run_times": {"this_property": ["Our DFT code, r²SCAN single point with density of states (6 atoms, 9×9×9 k-mesh, 17×17×17 k-mesh for the density of states): 28 s on 16 vCPUs (Intel Xeon)."]}}